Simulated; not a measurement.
{"material": "amorphous Ge₂As₃Se₅", "nominal_atomic_percent": {"As": 30.0, "Ge": 20.0, "Se": 50.0}, "how_its_cells_were_made": "A learned potential (a NEP) cooled 6 melts of about 100 atoms (starting temperature 1200 K) at 0.7 K/ps, under 0.3 GPa, and another, PET-MAD, annealed them. VASP, in r²SCAN+rVV10 without spin, then relaxed each glass's atoms and volume at 0 K. The melts were cooled under a load, which was chosen to bring six trial glasses near their measured densities. So fast a quench leaves more disorder than a real glass has, and the composition may really crystallise or unmix.", "cell": "Number 6 of 6. One cell's values scatter about the glass's.", "atoms_in_the_cell": {"As": 30, "Ge": 20, "Se": 50}, "structure": {"method": "A learned potential's quench, last relaxed in r²SCAN+rVV10 by our DFT code.", "cubic_cell_side_angstrom": 14.29, "positions_angstrom": {"As": [[9.63, 6.71, 3.61], [0.88, 12.0, 6.02], [12.64, 13.77, 7.13], [8.36, 10.39, 9.97], [1.83, 4.91, 10.63], [4.48, 11.54, 3.81], [4.04, 7.11, 7.64], [5.08, 6.78, 4.91], [5.7, 5.54, 6.72], [7.62, 3.1, 10.21], [4.78, 9.74, 13.0], [0.53, 6.13, 7.79], [2.47, 13.68, 6.93], [0.15, 10.53, 11.89], [3.3, 6.3, 12.05], [9.3, 3.65, 11.96], [9.15, 6.06, 11.4], [5.39, 0.59, 9.82], [3.72, 13.01, 1.93], [2.7, 5.05, 8.29], [6.19, 0.21, 4.2], [10.53, 0.51, 13.28], [6.41, 2.1, 5.83], [5.38, 5.64, 10.82], [14.2, 6.44, 10.19], [0.37, 12.69, 0.44], [2.66, 1.59, 11.72], [4.18, 0.94, 2.95], [13.12, 7.46, 3.66], [5.49, 7.71, 9.51]], "Ge": [[10.15, 8.04, 5.61], [4.57, 12.82, 10.82], [2.63, 5.9, 2.85], [13.51, 4.05, 8.1], [11.49, 12.51, 13.64], [10.87, 1.57, 1.17], [1.86, 9.08, 4.33], [8.12, 13.72, 7.96], [10.84, 9.11, 12.43], [0.48, 0.84, 7.01], [6.99, 6.49, 12.47], [7.74, 1.56, 2.86], [8.21, 3.65, 14.18], [13.94, 2.18, 13.88], [7.45, 8.83, 8.17], [7.59, 9.81, 4.5], [10.57, 2.01, 7.68], [4.07, 9.4, 10.64], [2.88, 0.98, 5.04], [1.56, 4.95, 0.31]], "Se": [[9.77, 10.34, 5.17], [13.17, 1.6, 1.75], [1.86, 1.26, 13.99], [1.43, 12.85, 2.63], [13.91, 4.51, 13.35], [11.17, 8.11, 2.36], [12.36, 1.57, 12.21], [1.94, 8.7, 10.25], [10.27, 6.96, 13.35], [4.88, 5.25, 3.06], [2.23, 10.07, 6.46], [9.57, 11.99, 8.63], [1.79, 7.21, 1.0], [13.11, 8.8, 12.94], [13.85, 11.91, 8.07], [12.33, 4.87, 9.96], [1.56, 10.76, 13.86], [3.6, 4.39, 13.56], [5.94, 13.56, 7.37], [9.17, 3.75, 8.48], [2.32, 13.6, 10.81], [10.2, 3.85, 1.21], [1.77, 6.76, 4.89], [3.63, 9.51, 2.8], [0.68, 2.3, 8.86], [14.07, 9.65, 3.37], [5.45, 12.05, 12.89], [8.89, 7.11, 7.42], [11.76, 0.57, 9.12], [6.15, 9.84, 6.42], [9.69, 10.95, 13.44], [0.69, 1.96, 4.92], [12.96, 12.47, 11.8], [7.57, 7.81, 3.16], [1.45, 3.89, 2.42], [4.73, 11.15, 9.18], [6.89, 5.56, 0.35], [12.04, 3.28, 6.32], [7.81, 0.61, 10.27], [6.69, 11.31, 2.88], [7.05, 8.87, 12.68], [7.03, 1.7, 0.57], [9.32, 0.57, 6.25], [9.82, 0.34, 2.89], [4.11, 2.76, 6.06], [12.41, 7.61, 6.03], [10.38, 9.08, 10.09], [12.57, 11.85, 1.35], [5.01, 1.47, 12.22], [7.66, 3.54, 4.14]]}}, "density": {"method": "The volume that VASP's r²SCAN+rVV10 gave after the learned potential's quench.", "known_error": "It was about 4% under the measured density in 32 chalcogenide glasses and films.", "g_per_cm3": 4.35}, "thermal_conductivity": {"method": "Calculated by the harmonic theory of Allen and Feldman, in r²SCAN+rVV10 without spin, by our plane-wave PAW DFT code. That relaxed the cell's atoms again at its volume, to 0.003 eV/Å, and found its force constants by perturbation theory, at 300 eV and Γ. They were interpolated to 4×4×4 wavevectors, with the long-ranged forces of the Born charges. A mode's diffusivity sums its couplings to the others by the heat flux, and we gave that sum's delta function a Gaussian's standard deviation of 0.41 meV, which is four spacings of the lower half of the modes. The modes have Bose–Einstein statistics, and the structure is frozen at every temperature. Anharmonicity, the long free paths of sound waves, any electrons' heat and a film's interfaces are left out.", "known_error": "It usually reads low, and it failed its check on changes. For about 35 chalcogenide glasses and films at room temperature, it gave a median of about 0.75 of the measured value, and 0.6 to 1.15 for eight in ten. Most bulk selenides read about 0.7, as did Ge₂Sb₂Te₅, the best-measured film, while one laboratory's films and two Te-rich glasses mostly read high. It followed the changes among bulk Ge–Ga–Se glasses, but among like tellurides it did worse than assuming none. Other temperatures are unchecked, and many such glasses soften or crystallise below 600 K.", "at_300_k_w_per_m_k": 0.163, "along_x_y_and_z_at_300_k_w_per_m_k": [0.186, 0.171, 0.13], "by_temperature_w_per_m_k": {"100 K": 0.144, "150 K": 0.154, "200 K": 0.159, "250 K": 0.161, "300 K": 0.163, "400 K": 0.164, "500 K": 0.165, "600 K": 0.165}}, "dielectric_response": {"method": "Perturbation theory in r²SCAN+rVV10 by our DFT code, on one shifted k-point, with the ions' part from the harmonic modes at Γ. One soft mode can dominate that part in a cell.", "known_error": "These weren't checked against measurements, and defect levels in a quenched cell's gap can inflate them. In 99 chalcogenide cells the electronic constant was a median 6% above that of a method in VASP, and the static one 9%. In this cell, the program warned that the k-points may be too few for this response.", "electronic_dielectric_constant": 8.05, "static_dielectric_constant": 11.0, "mean_born_charges_e": {"As": 0.74, "Ge": 2.28, "Se": -1.36}}, "run_times": ["r²SCAN+rVV10 relaxation, perturbation theory with a field and Allen–Feldman sums in our DFT code (100 atoms): 974 s on 16 vCPUs (AMD EPYC)."]}